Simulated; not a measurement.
{"formula": "Rb2CeSnSe4", "space_group": "P2/m", "property": "refractive index and optical absorption", "method": {"name": "r²SCAN+rVV10 by independent particles, moved to HSE06's gap, without excitons, local fields, phonons or spin–orbit coupling", "program": "dft", "known_error": "In our tests on 54 crystals with direct gaps over 1.2 eV, it missed the refractive index measured below the gap by 3% on average, while Abbe numbers were about a quarter too high, and absorption near the edge was often only half the measured."}, "notes": ["The onsets share the error of HSE06's gap. In our three tests on gaps that end in an empty f level, HSE06 without spin–orbit coupling lay 0 to 1.1 eV above the measured optical gap.", "Coordinates of k are in the reciprocal axes of the conventional cell.", "The remaining notes are on the crystal's structure and ground state.", "r²SCAN leaves the 4f electron of trivalent Ce at the Fermi level, which can make an insulator a metal. A partly filled 4f shell has several states in r²SCAN, and a calculation can end in one that is up to 0.1 eV per atom above the lowest.", "The ground state's two gaps alone don't show whether spin–orbit coupling has inverted the bands.", "With spin–orbit coupling a gap in r²SCAN+rVV10 is usually too narrow, unless the bands are inverted, so it needn't be nearer the real one than the gap without."], "caution": "Some of these results are doubtful; see the notes after them.", "values": {"refractive_index_at_long_wavelengths": 2.82, "electronic_permittivity": 7.93, "refractive_index_at_589_nm": 2.74, "refractive_index_at_589_nm_by_polarisation": {"at 8° from a": 2.54, "nearly perpendicular to the ab plane": 2.63, "along b": 3.03}, "birefringence_at_long_wavelengths": 0.793, "birefringence_at_589_nm": 0.495, "abbe_number": null, "onset_of_direct_absorption_at_1_per_μm_eV": 0.94, "onset_above_band_gap_eV": 0.14, "onset_of_direct_absorption_at_10_per_μm_eV": 1.32, "direct_absorption_at_589_nm_per_μm": 2.0, "efficiency_of_an_ideal_solar_cell_0.5_μm_thick_by_direct_absorption_percent": 23.6}, "structure": {"cell": {"a": 7.545, "b": 4.313, "c": 8.142, "beta": 107.25}, "sites": [["Rb", "1a", 0, 0, 0], ["Rb", "1e", 0.5, 0.5, 0], ["Ce", "1f", 0, 0.5, 0.5], ["Sn", "1g", 0.5, 0, 0.5], ["Se", "2m", 0.2245, 0, 0.6969], ["Se", "2n", 0.253, 0.5, 0.3023]], "relaxed_in": "r²SCAN+rVV10", "starting_structure": "a calculated one from the Alexandria database"}, "ground_state": {"method": "r²SCAN+rVV10", "program": "dft", "energy_above_hull_meV_per_atom": 54, "magnetic_order": "none"}, "notes_on_the_results": {"notes": ["Every transition is moved up by 0.52 eV, which makes the least direct gap 0.80 eV, as in HSE06. That is also its band gap.", "The transition across r²SCAN+rVV10's least direct gap, at the zone-boundary point k = (0, 0.5, 0.5), is forbidden or nearly so: its Kane energy 2|p|²/m is under 0.01 eV. The first transition at that point whose mean Kane energy is 1 eV or more lies 2.52 eV higher.", "Some polarisation reaches 1 per μm at 0.90 eV, and at 1.38 eV all of them do, a spread of 0.49 eV. The first polarisation lies along b and the last perpendicular to the ab plane, 90° apart.", "Up to 8 eV, the mean ε₂, smoothed by 0.1 eV, has 6 peaks, of which the lowest in energy and the most prominent are 5.9 at 1.4 eV, 8.0 at 3.6 eV, 7.9 at 4.6 eV and 8.4 at 5.7 eV.", "Light of 589 nm lies above the direct gap, so the index there is the real part of a complex one, which we haven't tested and which can change fast with the wavelength. The mean index rises by 0.4779 from 656 to 486 nm, for an Abbe number of 3.7, which doesn't count, since the crystal absorbs at or near those wavelengths.", "Sunlight (AM1.5G) offers 54.3 mA/cm² above the band gap of 0.80 eV, of which a film 500 nm thick on a mirror, with no reflection at its front, absorbs 49.4. With only the radiative loss of a perfect absorber with that gap, a film's efficiency would be 23.6%. That is as uncertain as the absorption near the edge.", "The shift exceeds the gap that it corrects, so the strength of the absorption near the edge is uncertain. r²SCAN+rVV10 misplaces the f levels of Ce, so the transitions from or to them are unreliable.", "Spin–orbit coupling, which is left out, narrows the least direct gap by 0.06 eV, and may move the onsets by as much.", "The remaining notes are on the crystal's structure and ground state.", "In r²SCAN+rVV10, a gap as narrow as this crystal's is often half the real one, or less.", "Its Ce comes out tetravalent, with no moment, which is doubtful in a compound without N, O, F or Cl: in our tests Ce was trivalent in all 30 such compounds that had a gap and a measured structure, though most of their formulas ask for that. So the real crystal, if it exists, may have moments on Ce, and then a narrower gap or none, whatever the method's usual error."]}, "run_times": {"this_property": ["HSE06 single point with band energies, 2 runs (8 atoms, 72 k-points): 80 s (bands at 6 k-points) and 2.6 min (bands at 5 k-points) on 16 vCPUs.", "HSE06 single point (8 atoms, 72 k-points): 2.5 min on 16 vCPUs (Intel Xeon).", "r²SCAN+rVV10 single point with independent-particle optics (8 atoms, 140 k-points, 70-point k-mesh for the optics, 111 bands, k·p interpolation between the k-points): 57 s on 4 vCPUs (Intel Xeon).", "r²SCAN+rVV10 single point with independent-particle optics (8 atoms, 140 k-points, 1 k-point for the optics, 24 empty bands): 43 s on 4 vCPUs (Intel Xeon).", "Together these used 1.8 vCPU-hours."]}}